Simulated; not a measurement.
{"formula": "La2Ni12P7", "space_group": "P-6", "property": "optical response and colour of a metal", "method": {"name": "r²SCAN", "program": "dft", "known_error": "In our tests on 21 metals, its reflectance near 633 nm missed the measured one by 4 percentage points in the median, but by 19 to 28 in copper, TiN and AuAl₂, and in an earlier test by 38 in VN."}, "notes": ["The spectrum is that of independent particles, without local fields or spin–orbit coupling. The free electrons' damping isn't calculated, but taken as 0.1 eV. The transitions between bands are smeared by 0.1 eV, and their lifetimes, which would smooth peaks and dips, are left out.", "A reflectance is a flat surface's at normal incidence, and the colour is that of its mirror reflection in daylight. They and ε are means over polarisations. The film is free-standing and has that mean ε, and the sunlight is AM1.5G. The sphere is far smaller than the wavelength, and a value for a range is a mean over photon energy.", "r²SCAN misplaces the f levels of La, so the transitions from or to them are unreliable.", "The lowest plasmon is taken as the first energy at which ε₁ rises through zero with an ε₂ under 2, or under 5 if that zero is sharp. The strongest peak of energy loss can lie far higher. Over 8 eV ε₁ often grazes zero, so the plasmon can be many eV wide, and another zero could have counted. Its energy hasn't been tested against measurement."], "structure": {"cell": {"a": 9.079, "c": 3.773}, "sites": [["La", "1a", 0, 0, 0], ["La", "1d", "1/3", "2/3", 0.5], ["Ni", "3j", 0.0965, 0.3936, 0], ["Ni", "3j", 0.3968, 0.2094, 0], ["Ni", "3k", 0.0428, 0.7579, 0.5], ["Ni", "3k", 0.5544, 0.129, 0.5], ["P", "1e", "2/3", "1/3", 0], ["P", "3j", 0.0676, 0.6333, 0], ["P", "3k", 0.2729, 0.0361, 0.5]], "relaxed_in": "r²SCAN", "starting_structure": "a calculated one from the Alexandria database"}, "values": {"unscreened_plasma_energy_of_free_electrons_eV": 2.07, "least_unscreened_plasma_energy_over_polarisations_eV": 1.38, "polarisation_of_plasmon_and_onset": "along c", "lowest_plasmon_eV": 18.06, "interband_onset_eV": null, "reflectance_percent": {"450 nm": 41, "550 nm": 44, "633 nm": 49, "650 nm": 51}, "permittivity_at_633_nm": {"ε1": -1.0, "ε2": 14}, "interband_ε2": {"0.5 eV": 93, "0.75 eV": 48, "1 eV": 43, "1.25 eV": 26, "1.5 eV": 21, "2 eV": 13, "3 eV": 11, "5 eV": 8.6}, "plasmonic_quality_−ε1/ε2_at_633_nm": 0.07, "colour_CIELAB": {"L*": 72, "a*": 3, "b*": 5, "C*": 6}, "sunlight_absorbed_by_an_opaque_piece_percent": 46, "daylight_through_a_10_nm_film_percent": 35, "width_of_hyperbolic_range_eV": 0.0, "absorption_of_a_small_sphere_in_water_um2_per_um3": {"400 to 700 nm": 18, "700 to 1350 nm": 6.4}, "mean_interband_ε2_from_800_to_2500_nm": 41}, "ground_state": {"method": "r²SCAN", "program": "dft", "energy_above_hull_meV_per_atom": 60, "magnetic_order": "none"}, "notes_on_the_results": {"notes": ["The free electrons' plasma energy is 2.07 eV (1.4 across c and 3.0 along c). The plasmon is given for light polarised along c, where the crystal conducts best. That polarisation's ε₁ first rises through zero at 1.66 eV, but with an ε₂ of 13 that is too damped to count as a plasmon. The lowest zero that is sharp, or has little loss, is the plasmon at 18.06 eV.", "For light polarised along c, the ε₂ of the transitions between bands is already over 1 at 0.3 eV, the lowest energy that is looked at, so no onset is given. A clear window, in which it stays under 1 just above the plasmon, is looked for only where the plasmon lies under 5 eV.", "At 633 nm, by axis, ε is −2.6 + 14i across c and 2.2 + 12i along c. Depending on the polarisation, it reflects 52% across c and 43% along c, a contrast of 9 points.", "The absorption of a small sphere of it in water has no strong, clear peak between 0.5 and 5 eV, but rises to 41 μm² per μm³ by 5 eV. The sphere's plasmon needs ε₁ near −3.5 and a small ε₂.", "From 0.3 eV, the lowest energy that is looked at, to 0.99 eV, ε₁ is negative for one polarisation and positive for another, and that is the widest of several such stretches. But to count as hyperbolic it has to be larger in size than ε₂ in both, and no such range is 0.05 eV wide. Within that stretch it comes nearest at 0.42 eV, where ε is 26 + 106i across c and −29 + 130i along c."]}, "run_times": {"this_property": ["r²SCAN single point with independent-particle optics (21 atoms, 300 k-points, 308 bands, k·p interpolation between the k-points): 2.4 min on 16 vCPUs (Intel Xeon)."]}}